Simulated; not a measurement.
{"formula": "TaMnGa", "space_group": "Imma", "property": "altermagnetism and spin splitting", "method": {"name": "r²SCAN", "program": "dft", "known_error": "Its classing of a given order agreed with a second analysis for all 137 antiferromagnets in our tests, so it is as sure as the calculated order and structure."}, "notes": ["The values leave out spin–orbit coupling.", "The remaining notes are on the crystal's structure and ground state.", "r²SCAN can give a metal moments that are too large, or that the real one lacks, and can choose the wrong order.", "r²SCAN's large moments on Mn made several metals' volumes over 5% too large in our tests."], "values": {"is_altermagnet": false, "largest_spin_moment_within_a_sphere_μB": 3.06, "best_other_order_less_best_altermagnet_meV_per_magnetic_atom": -28}, "structure": {"cell": {"a": 4.925, "b": 5.103, "c": 7.098}, "sites": [["Ta", "4e", 0, 0.25, 0.6299], ["Mn", "4c", 0.25, 0.25, 0.25], ["Ga", "4a", 0, 0, 0]], "relaxed_in": "r²SCAN", "starting_structure": "a calculated one from the Alexandria database"}, "ground_state": {"method": "r²SCAN", "program": "dft", "energy_above_hull_meV_per_atom": 17, "magnetic_order": "antiferromagnetic"}, "notes_on_the_results": {"notes": ["In the calculated order, spins are opposed in all of the Mn–Mn pairs at 2.46 Å. The real crystal's pattern can be another.", "It isn't an altermagnet, since a translation takes one spin's atoms to the other's, which makes the two spins' bands the same at every k-point. Of the orders that were searched, the best altermagnet lies 28 meV per Mn higher. That compares the best order of each sort on the structure and k-points of the search's rougher runs, and so leaves out what each gains by relaxing."]}}